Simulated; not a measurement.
{"formula": "CsLiMoBr6", "space_group": "C2", "property": "relaxed structure and formation energy", "method": {"name": "r²SCAN+U+rVV10 (U = 2.7 eV on Mo)", "program": "dft", "known_error": "On oxides and halides with a U in our tests, it missed measured formation enthalpies by 0.03 eV per atom and volumes by 2% on average. Its competing phases and elements may have used any of our builds. Put on one zero, their energies agreed within 0.13 meV per atom in nine of ten, but about one magnetic run in fifty ended in another state."}, "notes": ["A learned potential took the relaxation's first steps, and DFT finished it. No distortion of lower symmetry was looked for, except any that an order of spins or orbitals brings, so the crystal may be unstable against one.", "The hull is built from a list of measured and predicted phases of these elements, in the same method. Most of those were relaxed by a learned potential and then loosely by DFT, which in a few left the potential's cell as it was.", "The energies of the metals with a U, and of O₂, F₂ and Cl₂, each have a shift that is fitted to measured formation enthalpies.", "A label such as Br1 counts that element's sites, in the structure's order.", "The formation energy is relative to bcc Cs, bcc Li, Mo's fitted energy and solid Br₂.", "Our list of phases has no other structure of this formula, so none was compared.", "r²SCAN+U+rVV10 can choose the wrong magnetic order, or give one to a crystal that really has none.", "With a U, an order of the d orbitals can distort a crystal far more than it really does."], "caution": "Some of these results are doubtful; see the notes after them.", "values": {"formation_energy_eV_per_atom": -1.185, "energy_above_hull_meV_per_atom": 94, "band_gap_eV": 0.9, "gap_is_direct": true, "least_direct_gap_eV": 0.9, "density_g_per_cm3": 3.7, "volume_Å3_per_atom": 35.67, "magnetic_order": "ferromagnetic", "kind_of_order_is_decided_in_this_method": false, "net_moment_μB_per_formula_unit": 2.0, "dimensions_of_bonding": 3, "is_polar": true, "nearest_neighbours_Å": {"Mo–Br": 2.52, "Li–Br": 2.65, "Cs–Br": 3.54}, "neighbours": {"Cs": "6 Br (2 at 3.54, 2 at 3.55 and 2 at 3.59 Å)", "Li": "6 Br (2 at 2.65, 2 at 2.69 and 2 at 2.70 Å) [LiBr₆ octahedron, angles 79 to 98°]", "Mo": "6 Br (2 at 2.52, 2 at 2.57 and 2 at 2.59 Å) [MoBr₆ octahedron, angles 84 to 97°]", "Br1": "1 Mo at 2.57 Å, 1 Li at 2.70 Å and 1 Cs at 3.54 Å", "Br2": "1 Mo at 2.52 Å, 1 Li at 2.69 Å and 1 Cs at 3.59 Å", "Br3": "1 Mo at 2.59 Å, 1 Li at 2.65 Å and 1 Cs at 3.55 Å"}, "shortest_distances_of_other_pairs_Å": {"Li–Mo": 3.86}, "lowest_mixture_of_other_formulas": [{"formula": "Cs3Mo2Br9", "space_group": "P6_3/mmc", "share_of_atoms": 0.346, "formation_energy_eV_per_atom": -1.465, "structure_is_from": "the Materials Project"}, {"formula": "MoBr3", "space_group": "R-3", "share_of_atoms": 0.247, "formation_energy_eV_per_atom": -0.895, "structure_is_by_analogy": true}, {"formula": "LiBr", "space_group": "Fm-3m", "share_of_atoms": 0.222, "formation_energy_eV_per_atom": -1.736, "structure_is_from": "the Materials Project"}, {"formula": "CsBr4", "space_group": "P2_1/c", "share_of_atoms": 0.185, "formation_energy_eV_per_atom": -0.894, "structure_is_by_analogy": true}], "energy_above_that_mixture_meV_per_atom": 94}, "structure": {"cell": {"a": 6.815, "b": 11.609, "c": 8.117, "beta": 91.17}, "sites": [["Cs", "2a", 0, 0, 0], ["Li", "2b", 0, 0.6744, 0.5], ["Mo", "2b", 0, 0.3313, 0.5], ["Br", "4c", 0.1402, 0.4952, 0.6792], ["Br", "4c", 0.1753, 0.1871, 0.6828], ["Br", "4c", 0.1965, 0.8232, 0.687]], "relaxed_in": "r²SCAN+U+rVV10 (U = 2.7 eV on Mo)", "before_relaxation": {"source": "a calculated one from the Alexandria database", "space_group": "P312", "cell": {"a": 6.941, "c": 8.186}, "sites": [["Cs", "1a", 0, 0, 0], ["Li", "1d", "1/3", "2/3", 0.5], ["Mo", "1f", "2/3", "1/3", 0.5], ["Br", "6l", 0.3792, 0.0196, 0.681]]}}, "notes_on_the_results": {"notes": ["The crystal's relaxation began in space group P312 with 9 atoms in the primitive cell, and didn't keep that symmetry.", "Through its 6 Br, Li shares edges with 3 Mo. Through its 6 Br, Mo shares edges with 3 Li. That count leaves out Cs.", "The magnetic order is undecided, since the lowest states are too close to rank with confidence.", "The gap depends on the order: in r²SCAN+U+rVV10 and on the same k-points, another state, with opposed spins and no net moment, has a gap that is 0.08 eV wider.", "Occupations of the d shells' natural orbitals, out of 1 for each spin, with U = 2.7 eV on Mo: Mo, majority 0.99 × 2, 0.50, 0.44, 0.35 and minority 0.40, 0.39, 0.18, 0.14, 0.13.", "The electrons with a U may settle in several states, and this is the lowest that a search found in this cell. The orbitals with a U have less symmetry than the starting structure, and the atoms were free to follow.", "The band gap is direct, at the zone-boundary point k = (0, 1, 0). Both edges of the gap belong to the majority spin. Here k is in the reciprocal axes of the conventional cell.", "The gap in r²SCAN+U+rVV10 may be too narrow, but a U on Mo or W can also open a gap in a crystal that is really a metal."]}, "run_times": {"relaxation_and_ground_state": ["The learned potential PET-MAD, first guess at the structure, which DFT may not use (9 atoms): 15 s on 4 vCPUs (Intel Xeon).", "r²SCAN+U+rVV10 single point (9 atoms, 48 k-points, spin-polarised): 31 s on 4 vCPUs (AMD EPYC).", "r²SCAN+U+rVV10 search for the lowest filling of the orbitals, 3 runs (9 atoms, 12 k-points, spin-polarised, light settings): 32 s to 3.8 min each on 4 vCPUs (Intel Xeon), summing to 6.9 min.", "r²SCAN+U+rVV10 single point, 11 runs (9 atoms): from 15 s to 37 s (both of those: 48 k-points, spin-polarised) on 4 vCPUs, summing to 3.9 min.", "r²SCAN+U+rVV10 single point, 13 runs (spin-polarised): from 13 s (18 atoms, 45 k-points, light settings) to 50 s (36 atoms, 24 k-points, light settings) on 16 vCPUs, summing to 4.4 min.", "r²SCAN+U+rVV10 relaxation, 6 runs (spin-polarised): from 22 s (9 atoms, 60 k-points, 8 steps) to 38 s (9 atoms, 81 k-points, 10 steps) on 16 vCPUs (Intel Xeon), summing to 2.8 min.", "r²SCAN+U+rVV10 single point with band energies, 2 runs (9 atoms, 144 k-points, spin-polarised): 17 s (bands at 5 k-points) and 21 s (bands at 136 k-points) on 16 vCPUs (Intel Xeon).", "Together these used 2.9 vCPU-hours."]}}